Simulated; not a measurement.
{"formula": "CsYCoBr6", "space_group": "C2", "property": "relaxed structure and formation energy", "method": {"name": "r²SCAN+U+rVV10 (U = 2.3 eV on Co)", "program": "dft", "known_error": "On oxides and halides with a U in our tests, it missed measured formation enthalpies by 0.03 eV per atom and volumes by 2% on average. Its competing phases and elements may have used any of our builds. Put on one zero, their energies agreed within 0.13 meV per atom in nine of ten, but about one magnetic run in fifty ended in another state."}, "notes": ["A learned potential took the relaxation's first steps, and DFT finished it. No distortion of lower symmetry was looked for, except any that an order of spins or orbitals brings, so the crystal may be unstable against one.", "The hull is built from a list of measured and predicted phases of these elements, in the same method. Most of those were relaxed by a learned potential and then loosely by DFT, which in a few left the potential's cell as it was.", "The energies of the metals with a U, and of O₂, F₂ and Cl₂, each have a shift that is fitted to measured formation enthalpies.", "A label such as Br1 counts that element's sites, in the structure's order.", "The crystal's structure is within 0.1 Å of space group P312.", "Our list of phases has no other structure of this formula, so none was compared.", "In our tests on five chlorides and bromides, the gap in r²SCAN with a U was up to 1.5 eV too narrow.", "r²SCAN+U+rVV10 can choose the wrong magnetic order, or give one to a crystal that really has none.", "With a U, an order of the d orbitals can distort a crystal far more than it really does."], "caution": "Some of these results are doubtful; see the notes after them.", "structure": {"cell": {"a": 6.926, "b": 12.06, "c": 8.101, "beta": 90.01}, "sites": [["Cs", "2a", 0, 0, 0], ["Y", "2b", 0, 0.6662, 0.5], ["Co", "2b", 0, 0.3335, 0.5], ["Br", "4c", 0.1299, 0.4906, 0.3059], ["Br", "4c", 0.1666, 0.1867, 0.3093], ["Br", "4c", 0.1956, 0.8222, 0.3085]], "relaxed_in": "r²SCAN+U+rVV10 (U = 2.3 eV on Co)", "before_relaxation": {"source": "a calculated one from the Alexandria database", "space_group": "P312", "cell": {"a": 7.087, "c": 8.192}, "sites": [["Cs", "1a", 0, 0, 0], ["Y", "1d", "1/3", "2/3", 0.5], ["Co", "1f", "2/3", "1/3", 0.5], ["Br", "6l", 0.3864, 0.0203, 0.3092]]}}, "values": {"formation_energy_eV_per_atom": -1.615, "energy_above_hull_meV_per_atom": 56, "band_gap_eV": 2.99, "gap_is_direct": false, "least_direct_gap_eV": 3.17, "density_g_per_cm3": 3.73, "volume_Å3_per_atom": 37.59, "magnetic_order": "ferromagnetic", "kind_of_order_is_decided_in_this_method": false, "net_moment_μB_per_formula_unit": 3.0, "dimensions_of_bonding": 3, "is_polar": false, "nearest_neighbours_Å": {"Co–Br": 2.62, "Y–Br": 2.79, "Cs–Br": 3.56}, "neighbours": {"Cs": "6 Br (4 at 3.56 and 2 at 3.57 Å) [CsBr₆ octahedron, angles 76 to 106°]", "Y": "6 Br at 2.79 Å [YBr₆ octahedron, angles 81 to 96°]", "Co": "6 Br at 2.62 Å [CoBr₆ octahedron, angles 87 to 97°]", "Br1": "1 Co at 2.62 Å, 1 Y at 2.79 Å and 1 Cs at 3.57 Å", "Br2": "1 Co at 2.62 Å, 1 Y at 2.79 Å and 1 Cs at 3.56 Å", "Br3": "1 Co at 2.62 Å, 1 Y at 2.79 Å and 1 Cs at 3.56 Å"}, "lowest_mixture_of_other_formulas": [{"formula": "Cs3Y2Br9", "space_group": "R-3c", "share_of_atoms": 0.389, "formation_energy_eV_per_atom": -2.172, "structure_is_from": "the Materials Project"}, {"formula": "CoBr2", "space_group": "P-3m1", "share_of_atoms": 0.333, "formation_energy_eV_per_atom": -0.679, "structure_is_from": "the Materials Project"}, {"formula": "CsY2Br7", "space_group": "Pnma", "share_of_atoms": 0.278, "formation_energy_eV_per_atom": -2.16, "structure_is_by_analogy": true}], "energy_above_that_mixture_meV_per_atom": 56}, "notes_on_the_results": {"notes": ["Another state ties with parallel spins, which are shown by convention.", "The lowest orders that were compared lie within 1 meV per magnetic atom of each other, so in this method the crystal would order only below about 10 K, if at all, unless other pairs of spins couple more strongly.", "The crystal's relaxation began in space group P312 with 9 atoms in the primitive cell, and didn't keep that symmetry.", "Through its 6 Br, Y shares edges with 3 Co. Through its 6 Br, Co shares edges with 3 Y. That count leaves out Cs.", "The formation energy is relative to bcc Cs, hcp Y (ferromagnetic in r²SCAN+rVV10, unlike the real metal; the moments lower that metal by about 40 meV per Y atom), Co's fitted energy and solid Br₂.", "The magnetic order is undecided, since the lowest states are too close to rank with confidence.", "The gap depends on the order: in r²SCAN+U+rVV10 and on the same k-points, another state, with opposed spins and no net moment, has a gap that is 0.07 eV wider.", "Occupations of the d shells' natural orbitals, out of 1 for each spin, with U = 2.3 eV on Co: Co, majority 1.00 × 5 and minority 1.00, 0.99, 0.14 × 2, 0.03.", "The electrons with a U may settle in several states, and this is the lowest that a search found in this cell. The orbitals with a U have less symmetry than the starting structure, and the atoms were free to follow.", "The band gap runs from the top of the valence bands at Γ in the majority spin to the bottom of the conduction bands at the zone-boundary point k = (0, 1, 0) in the other. The least direct gap within one spin lies at Γ. Here k is in the reciprocal axes of the conventional cell."]}, "run_times": {"relaxation_and_ground_state": ["The learned potential PET-OMat, first guess at the structure, which DFT may not use (9 atoms): 10 s on 4 vCPUs (Intel Xeon).", "r²SCAN+U+rVV10 single point (9 atoms, 48 k-points, spin-polarised): 1.9 min on 4 vCPUs (Intel Xeon).", "r²SCAN+U+rVV10 search for the lowest filling of the orbitals, 4 runs (9 atoms, spin-polarised, light settings): from 54 s (12 k-points) to 5.2 min (2×2×2 k-mesh) on 4 vCPUs (Intel Xeon), summing to 14 min.", "r²SCAN+U+rVV10 single point, 18 runs: from 18 s (9 atoms, 3×3×3 k-mesh, light settings) to 72 s (18 atoms, 12 k-points, spin-polarised, light settings) on 4 vCPUs (Intel Xeon), summing to 12 min.", "r²SCAN+U+rVV10 single point, 2 runs (18 atoms, 12 k-points, spin-polarised, light settings): 14 s each on 16 vCPUs (Intel Xeon).", "r²SCAN+U+rVV10 relaxation, 7 runs (spin-polarised): from 19 s (9 atoms, 36 k-points, 2 steps) to 2.3 min (18 atoms, 90 k-points, 2 steps) on 16 vCPUs, summing to 5.1 min.", "r²SCAN+U+rVV10 single point with band energies, 2 runs (9 atoms, 180 k-points, spin-polarised): 20 s (bands at 70 k-points) and 32 s (bands at 10 k-points) on 16 vCPUs.", "Together these used 3.6 vCPU-hours."]}}